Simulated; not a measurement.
{"formula": "Mn2ScInO6", "space_group": "R3", "property": "phonon spectrum", "method": {"name": "harmonic phonons by finite displacements in r²SCAN+U", "program": "The DFT code for the forces and phonopy 4.13 for the interpolation, with our own scripts for the force constants and sums", "known_error": "In our tests of r²SCAN on magnetic insulators, mostly with a U, the highest optical frequency at Γ, without any longitudinal shift, was typically 1% from the measured one and at worst 35% (17 crystals), and the entropy, which lacks the spins' part, up to 22% too low (4)."}, "notes": ["The force constants are from frozen waves at 4 distinct wavevectors, on a superlattice that is at least 10 Å across.", "The LO–TO splitting is from Born charges and ε∞ found by perturbation theory with PBEsol+U, on the crystal as relaxed in PBEsol+U, with a U of 3.9 eV on Mn, so the longitudinal modes and the highest frequency are less sure than the rest.", "The optical frequencies at Γ are without the shift of the longitudinal modes.", "The sums over the modes are given whether or not the crystal survives to each temperature, and leave out anharmonicity, thermal expansion and the spins' part.", "An instability between the calculated wavevectors could be missed, as could a weak one to a uniform strain.", "The Debye temperature is that of a Debye spectrum with the same mean frequency, and can lie far from the usual one, which rests on the sound waves.", "The dispersion's lines are in the reciprocal axes of the conventional cell, and run from Γ up to the wave that doubles the primitive cell. A point with * is interpolated, which is least sure for the lowest branches, and can make a real mode imaginary. At ζ = 0 the longitudinal modes have their shift for that direction.", "Wavevectors q are in the reciprocal axes of the conventional cell.", "The remaining notes are on the crystal's structure and ground state.", "In our tests on oxides, the gap in r²SCAN with a U missed measured ones by 0.5 eV on average, and was about as often too wide as too narrow.", "r²SCAN+U can choose the wrong magnetic order, or give one to a crystal that really has none."], "structure": {"cell": {"a": 5.246, "c": 14.067}, "sites": [["Mn", "3a", 0, 0, 0], ["Mn", "3a", 0, 0, 0.4871], ["Sc", "3a", 0, 0, 0.6983], ["In", "3a", 0, 0, 0.2081], ["O", "9b", 0.0086, 0.2935, 0.0876], ["O", "9b", 0.0046, 0.6251, 0.2627]], "relaxed_in": "r²SCAN+U (U = 1.7 eV on Mn)", "starting_structure": "a calculated one from the Alexandria database"}, "values": {"has_imaginary_modes": false, "highest_frequency_cm-1": 619, "optical_frequencies_at_gamma_cm-1": [150, 198, 198, 215, 229, 229, 263, 270, 270, 320, 320, 361, 361, 369, 394, 407, 407, 442, 446, 446, 495, 501, 501, 524, 568, 568, 603], "highest_longitudinal_frequency_at_gamma_cm-1": 609, "frequencies_at_zone_boundary_cm-1": {"q = (1/2, 0, 1/2)": [105, 114, 116, 137, 172, 177, 214, 227, 237, 260, 279, 287, 311, 327, 335, 357, 372, 398, 408, 425, 448, 459, 472, 493, 500, 531, 555, 558, 610, 617], "q = (0, 1/2, 1)": [109, 121, 128, 140, 159, 193, 195, 207, 233, 256, 280, 286, 314, 327, 350, 356, 373, 382, 399, 429, 444, 463, 492, 497, 505, 520, 541, 556, 606, 611], "q = (0, 0, 3/2)": [118, 118, 132, 132, 132, 184, 229, 244, 244, 260, 283, 283, 337, 337, 342, 347, 347, 388, 415, 415, 455, 455, 470, 519, 519, 541, 541, 541, 593, 612]}, "dispersion_cm-1": {"(ζ, 0, 0)": {"ζ = 0": [0, 0, 0, 150, 198, 199, 215, 229, 233, 263, 270, 272, 320, 340, 361, 361, 369, 394, 407, 407, 442, 446, 495, 501, 501, 524, 560, 568, 587, 603], "ζ = 3/4*": [95, 108, 123, 153, 170, 186, 206, 226, 241, 252, 275, 288, 322, 328, 346, 350, 373, 387, 410, 424, 448, 461, 479, 500, 511, 529, 543, 555, 599, 613], "ζ = 3/2": [109, 121, 128, 140, 159, 193, 195, 207, 233, 256, 280, 286, 314, 327, 350, 356, 373, 382, 399, 429, 444, 463, 492, 497, 505, 520, 541, 556, 606, 611]}, "(ζ, ζ, 0)": {"ζ = 0": [0, 0, 0, 150, 198, 199, 215, 229, 233, 263, 270, 272, 320, 340, 361, 361, 369, 394, 407, 407, 442, 446, 495, 501, 501, 524, 560, 568, 587, 603], "ζ = 1/3*": [106, 118, 128, 142, 165, 179, 202, 211, 227, 263, 283, 294, 317, 334, 342, 357, 370, 382, 400, 427, 454, 459, 480, 487, 506, 532, 541, 556, 611, 617], "ζ = 1/2": [109, 121, 128, 140, 159, 193, 195, 207, 233, 256, 280, 286, 314, 327, 350, 356, 373, 382, 399, 429, 444, 463, 492, 497, 505, 520, 541, 556, 606, 611]}, "(0, 0, ζ)": {"ζ = 0": [0, 0, 0, 150, 198, 198, 229, 229, 249, 270, 270, 277, 320, 320, 361, 361, 369, 394, 407, 407, 446, 446, 459, 501, 501, 522, 567, 568, 568, 609], "ζ = 3/4*": [67, 68, 109, 151, 171, 175, 234, 241, 243, 270, 275, 275, 323, 331, 352, 353, 360, 393, 410, 411, 446, 459, 464, 501, 507, 534, 553, 563, 576, 613], "ζ = 3/2": [118, 118, 132, 132, 132, 184, 229, 244, 244, 260, 283, 283, 337, 337, 342, 347, 347, 388, 415, 415, 455, 455, 470, 519, 519, 541, 541, 541, 593, 612]}}, "density_of_states": {"bin_width_cm-1": 40, "percent_of_modes": [0, 1, 6, 7, 6, 9, 7, 6, 10, 8, 6, 8, 9, 9, 2, 6]}, "mean_frequency_cm-1": 349, "mean_frequency_by_element_cm-1": {"Mn": 268, "Sc": 280, "In": 166, "O": 418}, "debye_temperature_of_the_mean_frequency_K": 670, "widest_gap_cm-1": 7, "branch_groups": [{"branches": 12, "range_cm-1": [0, 304], "kinetic_energy_percent": {"Mn": 33, "O": 29, "In": 23, "Sc": 15}}, {"branches": 8, "range_cm-1": [311, 436], "kinetic_energy_percent": {"O": 70, "Mn": 17, "Sc": 11}}, {"branches": 10, "range_cm-1": [442, 619], "kinetic_energy_percent": {"O": 89}}], "zero_point_energy_meV_per_atom": 64.9, "vibrational_free_energy_meV_per_atom": {"50 K": 65, "100 K": 64, "200 K": 56, "298 K": 41, "600 K": -41, "1000 K": -206}, "vibrational_entropy_J_per_K_mol_atoms": {"50 K": 0.7, "100 K": 3.5, "200 K": 11.1, "298 K": 18.0, "600 K": 33.2, "1000 K": 45.4}, "isochoric_heat_capacity_J_per_K_mol_atoms": {"50 K": 2.0, "100 K": 6.8, "200 K": 15.2, "298 K": 19.4, "600 K": 23.3, "1000 K": 24.3}, "isochoric_specific_heat_at_298_K_J_per_g_K": 0.53, "mean_on_site_force_constant_N_per_m": {"Mn": 284, "Sc": 242, "In": 243, "O": 180}, "rms_displacement_along_one_axis_at_298_K_Å": {"Mn": 0.064, "Sc": 0.066, "In": 0.065, "O": 0.075}, "rms_displacement_along_one_axis_at_0_K_Å": {"Mn": 0.038, "Sc": 0.04, "In": 0.033, "O": 0.054}, "rms_displacement_by_axis_at_298_K_Å": {"Mn": {"c": 0.068, "perpendicular to c": 0.063}, "Sc": {"c": 0.07, "perpendicular to c": 0.063}, "In": {"c": 0.067, "perpendicular to c": 0.063}, "O": {"c": 0.079, "perpendicular to c": 0.073}}}, "ground_state": {"method": "r²SCAN+U", "program": "dft", "energy_above_hull_meV_per_atom": 59, "magnetic_order": "ferromagnetic"}, "notes_on_the_results": {"notes": ["The zone's boundary is listed only where a wave doubles the cell. The softest mode there has 59% of its kinetic energy on In, 20% on Mn and 19% on O. In moves furthest.", "The forces are those of its calculated ferromagnetic order at 0 K."]}, "run_times": {"this_property": ["r²SCAN+U single point, 93 runs (spin-polarised): from 20 s (10 atoms, 8×8×8 k-mesh) to 4.5 min (20 atoms, 256 k-points) on 16 vCPUs, summing to 99 min.", "PBEsol+U single point, 3 runs (10 atoms, spin-polarised): from 9 s (98 k-points) to 69 s (7×7×7 k-mesh) on 4 vCPUs, summing to 1.8 min.", "PBEsol+U relaxation (10 atoms, 196 k-points, spin-polarised, 5 steps): 13 s on 16 vCPUs (AMD EPYC).", "PBEsol+U single point with band energies (10 atoms, 7×7×7 k-mesh, bands at 175 k-points, spin-polarised): 21 s on 16 vCPUs (AMD EPYC).", "PBEsol+U single point with band energies, 2 runs (10 atoms, 7×7×7 k-mesh, spin-polarised): 23 s (bands at 22 k-points) and 23 s (bands at 15 k-points) on 4 vCPUs (AMD EPYC).", "PBEsol+U DFPT permittivity and Born charges with their ground state (10 atoms, 6×6×6 k-mesh, further k-points of its own for the field's response, spin-polarised): 36 s on 16 vCPUs (AMD EPYC).", "phonopy, phonon spectrum and thermal properties from given force constants (10 atoms): 4 s on 4 vCPUs (Intel Xeon).", "phonopy, phonon density of states from given force constants (10 atoms): 3 s on 4 vCPUs (Intel Xeon).", "phonopy, phonon dispersion from given force constants (10 atoms): 1 s on 4 vCPUs (Intel Xeon).", "Together these used 27 vCPU-hours."]}}